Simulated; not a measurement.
{"series": "Wet etching of TiF₃–NH₂, with 3 further water molecules", "what_changes": "the etchant", "about": "These values are gathered from the members' own records, and the series may have further members that aren't given here. A pair of members is compared in the methods that have both. The methods disagree on it if two put it in opposite orders, each by more than any stated margin, and it's otherwise too close to tell if one is within that margin. Signs are counted likewise. A percentage is null where the mean size is within the margin. Agreement between methods doesn't show that they're right.", "quantities": [{"quantity": "the free-energy barrier at 25 °C, in kJ/mol, as the largest rise from the separate reactants, their complex or an intermediate", "methods_and_checks": ["Each cluster is a free molecule, whose name gives the bond that breaks after a dash, or as atoms 1 and 2 of its SMILES, and one step's rate isn't a film's etch rate. The functionals' values are def2-TZVPD single points by PySCF 2.15.1, in SMD water unless another continuum is named, on B3LYP-D4's structures, which a learned potential proposed, and with B3LYP-D4's vibrations. Any CCSD(T) is Psi4 1.11's DLPNO, with MP2's correction to the basis limit and ωB97M-V's solvation. The separate reactants are the cluster alone, and the etchant with its waters, each at 1 mol/L but for water, which is pure. Every method's barrier is along the path whose top is the lowest found by ωB97M-V, though it may start from a minimum beside that path, and every method's highest free energy is on that same path, which needn't be the lowest by the other methods. These calculations missed their check against measurements. ωB97M-V's barriers are 13 kJ/mol (17%) off on average for molecules in water, and order 49 of 53 clearly different pairs rightly, but its differences are about as far off as the measured ones are large. Against films' etch rates it's 27 kJ/mol (30%) off for Si, Ge and their compounds, and 44 (54%) too low for metals' oxides. It orders only 24 of 35 clear pairs of films rightly, and wrongly makes nitride faster than silica in dilute HF, and Ge slower than Si in H₂O₂.", "A metal starts with at most four neighbours here, fewer than it has in many solids, and so may react far more easily than its film. Its levels include its uptake of water, which is taken to be fast, so they aren't like for like with a nonmetal's. It can take up only the case's own few waters, which it shares with any second metal, so it may still have too few.", {"for": ["OH⁻", "H₃O⁺ (hydrolysis)"], "about": "Water's own path also runs in such a bath, so a barrier above water's doesn't mean that this etchant slows the step."}, {"for": ["HF with H₃O⁺", "HCl"], "about": "The etchant's parts start together, and the cost of bringing them together from a dilute bath is left out."}], "members": [{"member": "water", "note": "Hydrolysis.", "ωB97M-V": 50.3, "PBE0-D3(BJ)": 45.8, "r²SCAN-D4": 46.0, "LC-ωPBE-D3(BJ)": 49.7, "CCSD(T)": 51.7, "ωB97M-V in C-PCM": 48.8}, {"member": "OH⁻", "note": "Hydrolysis.", "ωB97M-V": 29.1, "PBE0-D3(BJ)": 33.5, "r²SCAN-D4": 28.5, "LC-ωPBE-D3(BJ)": 32.0, "CCSD(T)": 34.4, "ωB97M-V in C-PCM": 22.6}, {"member": "H₃O⁺ (hydrolysis)", "note": "Hydrolysis.", "ωB97M-V": 60.5, "PBE0-D3(BJ)": 70.9, "r²SCAN-D4": 64.3, "LC-ωPBE-D3(BJ)": 68.3, "CCSD(T)": 64.0, "ωB97M-V in C-PCM": 67.2}, {"member": "HF", "note": "Binding first.", "ωB97M-V": 63.7, "PBE0-D3(BJ)": 61.0, "r²SCAN-D4": 60.2, "LC-ωPBE-D3(BJ)": 63.4, "CCSD(T)": 69.2, "ωB97M-V in C-PCM": 64.7}, {"member": "F⁻", "note": "Binding first.", "ωB97M-V": 41.5, "PBE0-D3(BJ)": 37.4, "r²SCAN-D4": 38.7, "LC-ωPBE-D3(BJ)": 40.0, "CCSD(T)": 58.4, "ωB97M-V in C-PCM": 43.0}, {"member": "HF with H₃O⁺", "note": "Binding first. Its zero leaves out the coming together of HF and H₃O⁺ from a dilute bath, whose free energy is +21 kJ/mol by ωB97M-V at 1 mol/L, from three waters round each.", "ωB97M-V": 62.4, "PBE0-D3(BJ)": 62.4, "r²SCAN-D4": 59.3, "LC-ωPBE-D3(BJ)": 63.0, "ωB97M-V in C-PCM": 73.0}, {"member": "H₃PO₄", "note": "Binding first.", "ωB97M-V": 50.6, "PBE0-D3(BJ)": 46.0, "r²SCAN-D4": 41.0, "LC-ωPBE-D3(BJ)": 50.6, "ωB97M-V in C-PCM": 46.4}, {"member": "HCl", "note": "Binding first. Its zero leaves out the coming together of Cl⁻ and H₃O⁺ from a dilute bath, whose free energy is +22 kJ/mol by ωB97M-V at 1 mol/L, from three waters round each.", "ωB97M-V": 64.5, "PBE0-D3(BJ)": 61.4, "r²SCAN-D4": 59.1, "LC-ωPBE-D3(BJ)": 65.4, "CCSD(T)": 66.4, "ωB97M-V in C-PCM": 66.0}, {"member": "HO₂⁻, keeping its O–O bond", "note": "Binding first.", "ωB97M-V": 38.4, "PBE0-D3(BJ)": 36.7, "r²SCAN-D4": 31.2, "LC-ωPBE-D3(BJ)": 39.8, "ωB97M-V in C-PCM": 32.0}, {"member": "H₂O₂, keeping its O–O bond", "note": "Binding first.", "ωB97M-V": 44.3, "PBE0-D3(BJ)": 40.3, "r²SCAN-D4": 41.2, "LC-ωPBE-D3(BJ)": 44.1, "ωB97M-V in C-PCM": 39.7}], "agreement": {"margin": 4.0, "all methods": {"on_each_member's_sign": {"agree": 10, "disagree": 0}, "on_each_pair's_order": {"agree": 30, "disagree": 3, "too_close_to_tell": 12}}, "PBE0-D3(BJ) against ωB97M-V": {"on_each_member's_sign": {"agree": 10, "disagree": 0}, "on_each_pair's_order": {"agree": 33, "disagree": 0, "too_close_to_tell": 12}, "mean_difference": -0.99, "mean_absolute_difference_as_percent_of_the_mean_size": 7.8, "mean_absolute_difference_in_changes_between_members_as_percent_of_their_mean_size": 34.7}, "r²SCAN-D4 against ωB97M-V": {"on_each_member's_sign": {"agree": 10, "disagree": 0}, "on_each_pair's_order": {"agree": 33, "disagree": 0, "too_close_to_tell": 12}, "mean_difference": -3.58, "mean_absolute_difference_as_percent_of_the_mean_size": 8.6, "mean_absolute_difference_in_changes_between_members_as_percent_of_their_mean_size": 28.3}, "LC-ωPBE-D3(BJ) against ωB97M-V": {"on_each_member's_sign": {"agree": 10, "disagree": 0}, "on_each_pair's_order": {"agree": 36, "disagree": 0, "too_close_to_tell": 9}, "mean_difference": 1.1, "mean_absolute_difference_as_percent_of_the_mean_size": 3.2, "mean_absolute_difference_in_changes_between_members_as_percent_of_their_mean_size": 18.6}, "ωB97M-V in C-PCM against ωB97M-V": {"on_each_member's_sign": {"agree": 10, "disagree": 0}, "on_each_pair's_order": {"agree": 35, "disagree": 0, "too_close_to_tell": 10}, "mean_difference": -0.19, "mean_absolute_difference_as_percent_of_the_mean_size": 8.8, "mean_absolute_difference_in_changes_between_members_as_percent_of_their_mean_size": 45.6}, "CCSD(T) against ωB97M-V": {"on_each_member's_sign": {"agree": 6, "disagree": 0}, "on_each_pair's_order": {"agree": 11, "disagree": 1, "too_close_to_tell": 3}, "mean_difference": 5.75, "mean_absolute_difference_as_percent_of_the_mean_size": 11.1, "mean_absolute_difference_in_changes_between_members_as_percent_of_their_mean_size": 35.5}}}, {"quantity": "the path's highest free energy above the separate reactants at 25 °C, in kJ/mol", "methods_and_checks": ["Each cluster is a free molecule, whose name gives the bond that breaks after a dash, or as atoms 1 and 2 of its SMILES, and one step's rate isn't a film's etch rate. The functionals' values are def2-TZVPD single points by PySCF 2.15.1, in SMD water unless another continuum is named, on B3LYP-D4's structures, which a learned potential proposed, and with B3LYP-D4's vibrations. Any CCSD(T) is Psi4 1.11's DLPNO, with MP2's correction to the basis limit and ωB97M-V's solvation. The separate reactants are the cluster alone, and the etchant with its waters, each at 1 mol/L but for water, which is pure. Every method's barrier is along the path whose top is the lowest found by ωB97M-V, though it may start from a minimum beside that path, and every method's highest free energy is on that same path, which needn't be the lowest by the other methods. These calculations missed their check against measurements. ωB97M-V's barriers are 13 kJ/mol (17%) off on average for molecules in water, and order 49 of 53 clearly different pairs rightly, but its differences are about as far off as the measured ones are large. Against films' etch rates it's 27 kJ/mol (30%) off for Si, Ge and their compounds, and 44 (54%) too low for metals' oxides. It orders only 24 of 35 clear pairs of films rightly, and wrongly makes nitride faster than silica in dilute HF, and Ge slower than Si in H₂O₂.", "A metal starts with at most four neighbours here, fewer than it has in many solids, and so may react far more easily than its film. Its levels include its uptake of water, which is taken to be fast, so they aren't like for like with a nonmetal's. It can take up only the case's own few waters, which it shares with any second metal, so it may still have too few.", {"for": ["OH⁻", "H₃O⁺ (hydrolysis)"], "about": "Water's own path also runs in such a bath, so a barrier above water's doesn't mean that this etchant slows the step."}, {"for": ["HF with H₃O⁺", "HCl"], "about": "The etchant's parts start together, and the cost of bringing them together from a dilute bath is left out."}], "members": [{"member": "water", "ωB97M-V": -55.9, "PBE0-D3(BJ)": -50.2, "r²SCAN-D4": -64.9, "LC-ωPBE-D3(BJ)": -52.9, "CCSD(T)": -57.2, "ωB97M-V in C-PCM": -63.5}, {"member": "OH⁻", "ωB97M-V": -124.0, "PBE0-D3(BJ)": -109.9, "r²SCAN-D4": -122.1, "LC-ωPBE-D3(BJ)": -116.4, "CCSD(T)": -149.0, "ωB97M-V in C-PCM": -139.8}, {"member": "H₃O⁺ (hydrolysis)", "ωB97M-V": -31.3, "PBE0-D3(BJ)": -9.9, "r²SCAN-D4": -29.4, "LC-ωPBE-D3(BJ)": -20.2, "CCSD(T)": -29.7, "ωB97M-V in C-PCM": -35.6}, {"member": "HF", "ωB97M-V": -66.3, "PBE0-D3(BJ)": -60.3, "r²SCAN-D4": -70.7, "LC-ωPBE-D3(BJ)": -65.6, "CCSD(T)": -64.2, "ωB97M-V in C-PCM": -71.7}, {"member": "F⁻", "ωB97M-V": -59.1, "PBE0-D3(BJ)": -54.0, "r²SCAN-D4": -69.0, "LC-ωPBE-D3(BJ)": -55.1, "CCSD(T)": -60.7, "ωB97M-V in C-PCM": -72.3}, {"member": "HF with H₃O⁺", "ωB97M-V": -64.8, "PBE0-D3(BJ)": -42.2, "r²SCAN-D4": -63.9, "LC-ωPBE-D3(BJ)": -53.7, "ωB97M-V in C-PCM": -60.3}, {"member": "H₃PO₄", "ωB97M-V": -67.6, "PBE0-D3(BJ)": -64.7, "r²SCAN-D4": -75.7, "LC-ωPBE-D3(BJ)": -65.9}, {"member": "HCl", "ωB97M-V": -47.7, "PBE0-D3(BJ)": -38.7, "r²SCAN-D4": -53.4, "LC-ωPBE-D3(BJ)": -42.1, "CCSD(T)": -56.6, "ωB97M-V in C-PCM": -55.4}, {"member": "HO₂⁻, keeping its O–O bond", "ωB97M-V": -100.2, "PBE0-D3(BJ)": -87.3, "r²SCAN-D4": -103.0, "LC-ωPBE-D3(BJ)": -91.9, "ωB97M-V in C-PCM": -115.5}, {"member": "H₂O₂, keeping its O–O bond", "ωB97M-V": -67.6, "PBE0-D3(BJ)": -65.8, "r²SCAN-D4": -79.3, "LC-ωPBE-D3(BJ)": -65.0, "ωB97M-V in C-PCM": -71.9}]}, {"quantity": "the free energy of the whole reaction with the neutral reagent, between separate molecules with no explicit water at 25 °C, in kJ/mol", "methods_and_checks": ["Each cluster is a free molecule, whose name gives the bond that breaks after a dash, or as atoms 1 and 2 of its SMILES, and one step's rate isn't a film's etch rate. The functionals' values are def2-TZVPD single points by PySCF 2.15.1, in SMD water unless another continuum is named, on B3LYP-D4's structures, which a learned potential proposed, and with B3LYP-D4's vibrations. Any CCSD(T) is Psi4 1.11's DLPNO, with MP2's correction to the basis limit and ωB97M-V's solvation. The separate reactants are the cluster alone, and the etchant with its waters, each at 1 mol/L but for water, which is pure.", "Against eight measured equilibria, ωB97M-V's net reactions are 28 kJ/mol (109%) too favourable for the four in which HF replaces a borate's OH, and 6 (47%) off on average for the rest.", {"for": ["HF"], "about": "Against the NBS tables (Wagman et al., J. Phys. Chem. Ref. Data 11, Suppl. 2, 1982), ωB97M-V in SMD hydrates a lone HF 14 kJ/mol (43%) too weakly, and a water 4 kJ/mol (16%) too strongly, which by itself makes the side with HF too high."}], "members": [{"member": "water", "ωB97M-V": -52.6, "PBE0-D3(BJ)": -50.9, "r²SCAN-D4": -56.4, "LC-ωPBE-D3(BJ)": -54.0, "CCSD(T)": -49.8, "ωB97M-V in C-PCM": -54.3}, {"member": "HF", "ωB97M-V": -78.9, "PBE0-D3(BJ)": -76.6, "r²SCAN-D4": -86.6, "LC-ωPBE-D3(BJ)": -84.0, "CCSD(T)": -71.7, "ωB97M-V in C-PCM": -74.5}, {"member": "H₃PO₄", "ωB97M-V": -41.4, "PBE0-D3(BJ)": -42.9, "r²SCAN-D4": -46.7, "LC-ωPBE-D3(BJ)": -46.3, "CCSD(T)": -40.6, "ωB97M-V in C-PCM": -37.9}, {"member": "HCl", "ωB97M-V": -50.6, "PBE0-D3(BJ)": -54.8, "r²SCAN-D4": -60.9, "LC-ωPBE-D3(BJ)": -49.2, "CCSD(T)": -53.2, "ωB97M-V in C-PCM": -48.8}, {"member": "H₂O₂, keeping its O–O bond", "ωB97M-V": -51.8, "PBE0-D3(BJ)": -50.0, "r²SCAN-D4": -66.4, "LC-ωPBE-D3(BJ)": -50.0, "CCSD(T)": -53.4, "ωB97M-V in C-PCM": -53.6}], "agreement": {"margin": 4.0, "all methods": {"on_each_member's_sign": {"agree": 5, "disagree": 0}, "on_each_pair's_order": {"agree": 5, "disagree": 2, "too_close_to_tell": 3}}, "PBE0-D3(BJ) against ωB97M-V": {"on_each_member's_sign": {"agree": 5, "disagree": 0}, "on_each_pair's_order": {"agree": 7, "disagree": 0, "too_close_to_tell": 3}, "mean_difference": 0.02, "mean_absolute_difference_as_percent_of_the_mean_size": 4.2, "mean_absolute_difference_in_changes_between_members_as_percent_of_their_mean_size": 21.2}, "r²SCAN-D4 against ωB97M-V": {"on_each_member's_sign": {"agree": 5, "disagree": 0}, "on_each_pair's_order": {"agree": 7, "disagree": 0, "too_close_to_tell": 3}, "mean_difference": -8.34, "mean_absolute_difference_as_percent_of_the_mean_size": 15.1, "mean_absolute_difference_in_changes_between_members_as_percent_of_their_mean_size": 34.5}, "LC-ωPBE-D3(BJ) against ωB97M-V": {"on_each_member's_sign": {"agree": 5, "disagree": 0}, "on_each_pair's_order": {"agree": 5, "disagree": 0, "too_close_to_tell": 5}, "mean_difference": -1.64, "mean_absolute_difference_as_percent_of_the_mean_size": 5.3, "mean_absolute_difference_in_changes_between_members_as_percent_of_their_mean_size": 26.1}, "CCSD(T) against ωB97M-V": {"on_each_member's_sign": {"agree": 5, "disagree": 0}, "on_each_pair's_order": {"agree": 7, "disagree": 0, "too_close_to_tell": 3}, "mean_difference": 1.32, "mean_absolute_difference_as_percent_of_the_mean_size": 5.4, "mean_absolute_difference_in_changes_between_members_as_percent_of_their_mean_size": 31.2}, "ωB97M-V in C-PCM against ωB97M-V": {"on_each_member's_sign": {"agree": 5, "disagree": 0}, "on_each_pair's_order": {"agree": 7, "disagree": 0, "too_close_to_tell": 3}, "mean_difference": 1.24, "mean_absolute_difference_as_percent_of_the_mean_size": 4.8, "mean_absolute_difference_in_changes_between_members_as_percent_of_their_mean_size": 22.9}}}]}